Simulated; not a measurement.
{"formula": "ZrSe3", "space_group": "P2_1/m", "property": "point defect", "of": {"defect": "F on Se's site", "site": ["Se", "2e", 0.737, 0.25, 0.4456]}, "method": {"name": "DD-RSH-CAM supercell at one k-point, with the atoms held where r²SCAN+rVV10 left them after a search in PBEsol, and corrected for its size", "program": "VASP 6.6.1, with our DFT code for the band gap and the permittivities, and pydefect 0.10.1 for the correction", "known_error": "Seventeen donors' levels were 0.19 eV from measured ones on average, but the six deeper than 0.1 eV were 0.4 off and the worst 1.7."}, "notes": ["Charges from +1 to −3 were calculated, in a supercell of 48 atoms whose images lie 10.3 Å apart. There, at one mean-value k-point, away from Γ, VASP relaxed 19 defect structures with PBEsol, and then, with r²SCAN+rVV10, the best at each charge that the defect held. A relaxation stops, often at its first step in the second functional, once it is predicted to gain under 4 meV more in the first or 8 meV in the second, and that gain is counted. One that runs out of steps may have up to 50 meV left. The size correction (after Kumagai and Oba) uses a static permittivity of 6.9 to 17.4 by axis. Of three sites it is on the one that is lowest at a charge of +1, by 0.68 and 0.71 eV in PBEsol. Its other charges were started only there, and on another site its levels may differ.", "VASP then ran DD-RSH-CAM on three of the defect's structures and on the perfect cell, with the atoms held. Those are the states that were stable in r²SCAN or might become so, and the hybrid hasn't tested any other charge. The valence-band top is the perfect cell's highest level, moved by r²SCAN's step from its k-point to the true top, and the gap of 1.1 eV is DD-RSH-CAM's by our DFT code. DD-RSH-CAM's share of exact exchange falls from 100% at short range to 11% at long range, which is the inverse of the crystal's electronic permittivity, and is half way between at 0.4 Å. Where a band edge is made of d levels whose shell isn't full, DD-RSH-CAM's gap can be far too wide: by 1 to 3 eV in the monoxides from MnO to NiO (Liu et al., 2020, J. Phys.: Condens. Matter 32, 015502). In our tests it is 0.7 eV too wide in TiO₂, whose shell is empty, and in LiCoO₂, whose cobalt has no moment, it is 6.5 eV where HSE06 gives 4.2.", "A DX centre isn't ruled out, since the search has missed that deep state of charge −1 in other such donors. Only the nearest neighbours are listed, so longer bonds may be left out.", "A shallow level's depth isn't the hybrid's own, since the model takes its mass and permittivity from the study in r²SCAN."], "caution": "The crystal's structure or ground state is in some doubt; see the notes after the results.", "values": {"host_band_gap_eV": 1.11, "stable_charges": [1, 0], "further_charges_may_be_stable": true, "transition_levels": [{"charges": "+1/0", "above_valence_band_eV": 1.06, "below_conduction_band_eV": 0.04, "kind": "shallow donor"}]}, "structure": {"cell": {"a": 5.438, "b": 3.762, "c": 9.494, "beta": 97.56}, "sites": [["Zr", "2e", 0.2144, 0.25, 0.3435], ["Se", "2e", 0.0446, 0.25, 0.8267], ["Se", "2e", 0.6141, 0.25, 0.8326], ["Se", "2e", 0.737, 0.25, 0.4456]], "relaxed_in": "r²SCAN+rVV10", "starting_structure": "a measured one from the Crystallography Open Database"}, "ground_state": {"method": "r²SCAN+rVV10", "program": "our DFT code", "energy_above_hull_meV_per_atom": 0, "magnetic_order": "none"}, "notes_on_the_results": {"notes": ["As the Fermi level rises through the gap, the defect's charge goes from +1 to 0. (+1/0) is shallow: no deeper state of its electron was found, and a hydrogen-like model with a calculated band mass of 0.42 free-electron masses binds it by roughly 0.042 eV. No negative state was found to be stable in the gap (though the crossing (+1/−1) lies only 0.36 eV inside the conduction band).", "Counting from the valence-band top, the study from r²SCAN+rVV10's energies, in HSE06's gap of 1.0 eV, has (+1/0) shallow, about 0.042 eV from the conduction-band bottom by a hydrogen-like model.", "At a charge of +1, it has 2 Zr at 2.22 Å, where Se had 4 Zr at 2.73 to 2.89 Å, and lies 0.7 Å off the site.", "The remaining notes are on the crystal's structure and ground state.", "At its size, the gap in r²SCAN+rVV10 is typically 20 to 40% too narrow, by our tests, and can be under half the real one."]}, "run_times": {"this_property": ["Our DFT code, r²SCAN DFPT permittivity and Born charges with their ground state (8 atoms, 120 k-points, 480-point k-mesh for the density and further k-points of its own for the field's response): 1.9 min on 16 vCPUs (AMD EPYC).", "Our DFT code, RPA@r²SCAN dielectric matrix at one q-point with its ground state (8 atoms, 4 k-points, 803 empty bands, 150 eV screening cutoff): 14 s on 16 vCPUs (AMD EPYC).", "Our DFT code, DD-RSH-CAM single point (8 atoms, 80 k-points): 60 s on 16 vCPUs (AMD EPYC).", "Our DFT code, DD-RSH-CAM's screened stand-in single point with band energies (8 atoms, 80 k-points, bands at 4 k-points): 1.8 min on 16 vCPUs (AMD EPYC).", "Our DFT code, r²SCAN single point, 2 runs (8 atoms): 15 s (48 k-points) and 20 s (210 k-points) on 4 vCPUs (Intel Xeon).", "Our DFT code, r²SCAN single point with band energies (8 atoms, 120 k-points, bands at 191 k-points): 21 s on 16 vCPUs (Intel Xeon).", "Our DFT code, r²SCAN single point with band energies, 4 runs (8 atoms, 120 k-points): from 7 s (bands at 4 k-points) to 17 s (bands at 29 k-points) on 4 vCPUs, summing to 49 s.", "Our DFT code, HSE06 single point with band energies (8 atoms, 80 k-points, bands at 4 k-points): 56 s on 16 vCPUs (AMD EPYC).", "Our DFT code, r²SCAN DFPT Γ-point phonons, permittivity and Born charges with their ground state (8 atoms, 120 k-points, 480-point k-mesh for the density and further k-points of its own for the field's response): 7.6 min on 16 vCPUs (Intel Xeon).", "pydefect, finite-size charge corrections, 21 runs: 2 to 3 s each on 4 vCPUs (AMD EPYC), summing to 54 s.", "Its runs, timed or not, include those on the perfect crystal, and the semilocal search for the defect's structures."]}}